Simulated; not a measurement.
{"formula": "SrCe2Se2F4", "space_group": "I4/mmm", "property": "Bader charges", "method": {"name": "r²SCAN, with Bader's analysis of the density", "program": "our DFT code", "known_error": "In our tests on over 100 crystals, our DFT code's and VASP's mean charges of an element differed by 0.01 e in the median, and by about 0.3 e at most, in perchlorates, where our DFT code's match a calculation with all the electrons."}, "notes": ["A Bader charge is not an oxidation state: in a salt it's usually smaller, and in an alloy it also counts how the atoms share the space.", "Our own script averages the atoms' charges, and gives any maximum of the density on a bond between two like atoms of a non-metal or metalloid to those atoms.", "The remaining notes are on the crystal's structure and ground state.", "r²SCAN leaves the 4f electron of trivalent Ce at the Fermi level, which can make an insulator a metal. A partly filled 4f shell has several states in r²SCAN, and a calculation can end in one that is up to 0.1 eV per atom above the lowest.", "Beside the open 4f shell of trivalent Ce, Eu or Yb, the gap in r²SCAN usually opens at the 4f levels, and was 4 to 8 times too narrow in our tests on five oxides.", "r²SCAN can choose the wrong magnetic order, or give one to a crystal that really has none."], "caution": "The crystal's structure or ground state is in some doubt; see the notes after the results.", "values": {"mean_charges_e": {"Sr": 1.72, "Ce": 2.01, "Se": -1.17, "F": -0.85}, "mean_basin_volumes_Å3": {"Sr": 15.9, "Ce": 18.9, "Se": 29.2, "F": 14.0}}, "structure": {"cell": {"a": 4.091, "c": 20.175}, "sites": [["Sr", "2a", 0, 0, 0], ["Ce", "4e", 0, 0, 0.3501], ["Se", "4e", 0, 0, 0.1969], ["F", "8g", 0, 0.5, 0.0706]], "relaxed_in": "r²SCAN", "starting_structure": "a calculated one, made by putting other elements into a structure from the Materials Project or the Crystallography Open Database and relaxing it with the learned potential PET-OMat"}, "ground_state": {"method": "r²SCAN", "program": "our DFT code", "energy_above_hull_meV_per_atom": 12, "magnetic_order": "antiferromagnetic", "kind_of_order_is_decided_in_this_method": false}, "notes_on_the_results": {"notes": ["The remaining notes are on the crystal's structure and ground state.", "The magnetic order is undecided, since the lowest states are too close to rank with confidence.", "The gap depends on the order: in r²SCAN and on the same k-points, another state, with a net moment of 2.0 μB per formula unit, has a gap that is 0.10 eV narrower."]}, "run_times": {"this_property": ["Our DFT code, r²SCAN single point with Bader charges (18 atoms, 128 k-points, spin-polarised): 2.0 min on 16 vCPUs (AMD EPYC)."]}}